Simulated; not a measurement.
{"formula": "Cs3TiF7", "space_group": "P4/mbm", "property": "spin–orbit splittings at the band edges", "method": {"name": "r²SCAN with spin–orbit coupling", "program": "dft", "known_error": "In our tests on 11 semiconductors with no atom heavier than tellurium, r²SCAN's split-off energies were typically 5% under the measured ones (in Carrier and Wei, arXiv:cond-mat/0403409), while its gaps are usually too narrow, and its spin splittings have had only one test against measurement (Sakano et al., arXiv:1205.3005)."}, "notes": ["The bands, and so the gap, were made self-consistent with spin–orbit coupling, with no atom moved.", "The crystal has an inversion, which with time reversal keeps every level twofold, so no band's spins are split.", "The remaining notes are on the crystal's structure and ground state.", "The gap of a halide in r²SCAN is typically 25 to 35% too narrow, by our tests."], "values": {"r²SCAN_gap_without_the_coupling_eV": 3.61, "r²SCAN_gap_with_the_coupling_eV": 3.6, "valence_top_at": "Γ", "conduction_bottom_at": "Γ", "valence_spin_splitting_meV": 0, "valence_spin_splitting_coefficient_α_eV_Å": 0, "conduction_spin_splitting_meV": 0, "conduction_spin_splitting_coefficient_α_eV_Å": 0}, "structure": {"cell": {"a": 8.41, "c": 6.311}, "sites": [["Cs", "2a", 0, 0, 0], ["Cs", "4h", 0.191, 0.691, 0.5], ["Ti", "2d", 0, 0.5, 0], ["F", "2b", 0, 0, 0.5], ["F", "4g", 0.1573, 0.6573, 0], ["F", "8k", 0.3898, 0.8898, 0.2123]], "relaxed_in": "r²SCAN", "starting_structure": "a measured one from the Crystallography Open Database"}, "ground_state": {"method": "r²SCAN", "program": "dft", "energy_above_hull_meV_per_atom": 0, "magnetic_order": "none"}, "notes_on_the_results": {"notes": ["Without the coupling, neither edge is a threefold level that lies clear of the other bands, so no split-off energy is given."]}, "run_times": {"this_property": ["r²SCAN+SOC single point with band energies (22 atoms, 24 k-points, with a search for the band edges over many further k-points): 18 s on 16 vCPUs (AMD EPYC)."]}}